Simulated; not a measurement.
{"formula": "CaAu2AlSi", "space_group": "I-4m2", "property": "optical response and colour of a metal", "method": {"name": "r²SCAN", "program": "dft", "known_error": "In our tests on 21 metals, its reflectance near 633 nm missed the measured one by 4 percentage points in the median, but by 19 to 28 in copper, TiN and AuAl₂, and in an earlier test by 38 in VN."}, "notes": ["The spectrum is that of independent particles, without local fields or spin–orbit coupling. The free electrons' damping isn't calculated, but taken as 0.1 eV. The transitions between bands are smeared by 0.1 eV, and their lifetimes, which would smooth peaks and dips, are left out.", "A reflectance is a flat surface's at normal incidence, and the colour is that of its mirror reflection in daylight. They and ε are means over polarisations. The film is free-standing and has that mean ε, and the sunlight is AM1.5G. The sphere is far smaller than the wavelength, and a value for a range is a mean over photon energy. The dip is the lowest clear local minimum from 390 to 750 nm, and its place is only rough.", "r²SCAN puts the filled d bands of Au too high, so any transitions from them begin too low, in a true metal by some tenths of an eV.", "The lowest plasmon is taken as the first energy at which ε₁ rises through zero with an ε₂ under 2, or under 5 if that zero is sharp. The strongest peak of energy loss can lie far higher. Over 8 eV ε₁ often grazes zero, so the plasmon can be many eV wide, and another zero could have counted. Its energy hasn't been tested against measurement."], "values": {"unscreened_plasma_energy_of_free_electrons_eV": 5.91, "least_unscreened_plasma_energy_over_polarisations_eV": 5.31, "polarisation_of_plasmon_and_onset": "across c", "lowest_plasmon_eV": 13.6, "interband_onset_eV": null, "reflectance_percent": {"450 nm": 50, "550 nm": 64, "633 nm": 61, "650 nm": 61}, "permittivity_at_633_nm": {"ε1": -6.3, "ε2": 20}, "dip_in_reflectance": {"wavelength_nm": 430, "reflectance_percent": 47}, "interband_ε2": {"0.5 eV": 44, "0.75 eV": 17, "1 eV": 17, "1.25 eV": 20, "1.5 eV": 26, "2 eV": 19, "3 eV": 11, "5 eV": 5.2}, "plasmonic_quality_−ε1/ε2_at_633_nm": 0.32, "colour_CIELAB": {"L*": 83, "a*": -6, "b*": 10, "C*": 12}, "sunlight_absorbed_by_an_opaque_piece_percent": 35, "daylight_through_a_10_nm_film_percent": 26, "width_of_hyperbolic_range_eV": 0.0, "absorption_of_a_small_sphere_in_water_um2_per_um3": {"400 to 700 nm": 21, "700 to 1350 nm": 5.7}, "mean_interband_ε2_from_800_to_2500_nm": 22}, "structure": {"cell": {"a": 4.175, "c": 11.274}, "sites": [["Ca", "2a", 0, 0, 0], ["Au", "4e", 0, 0, 0.377], ["Al", "2c", 0, 0.5, 0.25], ["Si", "2d", 0, 0.5, 0.75]], "relaxed_in": "r²SCAN", "starting_structure": "a calculated one from the Open Quantum Materials Database"}, "ground_state": {"method": "r²SCAN", "program": "dft", "energy_above_hull_meV_per_atom": 69, "magnetic_order": "none"}, "notes_on_the_results": {"notes": ["The free electrons' plasma energy is 5.91 eV (6.2 across c and 5.3 along c). The plasmon is given for light polarised across c, where the crystal conducts best. That polarisation's ε₁ first rises through zero at 7.37 eV, but with an ε₂ of 3.2 that is too damped to count as a plasmon. With such a loss a zero counts only if its width is under a fifth of its energy, and this one's width is more than that energy. The lowest zero that is sharp, or has little loss, is the plasmon at 13.60 eV.", "Up to 8 eV, the mean ε₂ of the transitions between bands has a local peak of 26 at 1.5 eV. For light polarised across c, the ε₂ of the transitions between bands is already over 1 at 0.3 eV, the lowest energy that is looked at, so no onset is given. A clear window, in which it stays under 1 just above the plasmon, is looked for only where the plasmon lies under 5 eV.", "At 633 nm, depending on the polarisation, it reflects 59% across c and 65% along c, a contrast of 6 points.", "The absorption of a small sphere of it in water has no strong, clear peak between 0.5 and 5 eV, but rises to 90 μm² per μm³ by 5 eV. The sphere's plasmon needs ε₁ near −3.5 and a small ε₂.", "From 1.11 eV to 1.49 eV, ε₁ is negative for one polarisation and positive for another, and that is the widest of several such stretches. But to count as hyperbolic it has to be larger in size than ε₂ in both, and no such range is 0.05 eV wide. Within that stretch it comes nearest at 1.28 eV, where ε is −14 + 20i across c and 8.4 + 26i along c."]}, "run_times": {"this_property": ["r²SCAN single point with independent-particle optics (5 atoms, 800 k-points, 400-point k-mesh for the optics, 63 bands, k·p interpolation between the k-points): 48 s on 4 vCPUs (Intel Xeon)."]}}